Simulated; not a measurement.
{"formula": "SrVO3Cl", "space_group": "Pnma", "property": "orbital make-up of the electronic states", "method": {"name": "r²SCAN, with Löwdin's projections of the states", "program": "our DFT code", "known_error": "In our tests on 61 crystals, our DFT code and VASP agreed within 0.05 eV on a centre and 1 point on a share nine times in ten, but another choice of orbitals often changes a share by 10 to 60% of itself, and typically moves a centre by 0.1 eV, or by 0.3 for an early metal's d and 0.7 for a metal's p."}, "notes": ["Our DFT code projects the states on free atoms' orbitals, made orthogonal by Löwdin's method, and our own script averages over energy, so counts and shares are approximate.", "A shell's centre is the mean energy of the middle 80% of its filled states, over all its element's atoms, and its marks are the means around their 10% and 90% points. Its count includes its share of the bonds, so a formally empty shell has one too.", "What a shell has below the lowest energy that is counted, as in the 2s bands of N, O and F, is left out, so its count can be short.", "Energies are from the valence-band top, and states are counted down to −12 eV. A shell may have gaps between its marks, so its centre is a mean and needn't be a level. Weight in a distant band can pull a mark far out, and the centre too.", "The shares of the highest filled and the lowest empty state are means over any states that are degenerate with them. Those within 0.3 eV can differ, since a flatter band nearby can outweigh that state.", "The rest of the states lies in shells that aren't named, such as most elements' outer s, or in no orbital, as between the atoms. Most metals' empty p shells aren't projected on, so their neighbours' counts and shares take in part of that weight.", "The empty d shell of Sr is projected on for the shares, and not for the counts.", "The d shell of Sr is wide enough to take in part of the neighbours' states, so its weight in the filled states can be too high.", "The remaining notes are on the crystal's structure and ground state.", "In our tests on thirteen oxides of pentavalent V, the gap in r²SCAN was from 13% narrower than the measured one to 30% wider, and more often wider."], "values": {"filled_shells": {"V 3d": {"electrons_per_atom": 2.9, "centre_eV": -3.67, "lower_mark_eV": -4.5, "upper_mark_eV": -2.0}, "O 2p": {"electrons_per_atom": 4.8, "centre_eV": -2.57, "lower_mark_eV": -4.3, "upper_mark_eV": -0.9}, "Cl 3p": {"electrons_per_atom": 5.7, "centre_eV": -0.83, "lower_mark_eV": -2.2, "upper_mark_eV": -0.3}}, "shares_within_0.3_eV_of_the_valence_band_top_percent": {"Cl 3p": 71, "O 2p": 23, "Sr 4d": 3, "V 3d": 2, "the rest": 1}, "shares_within_0.3_eV_of_the_conduction_band_bottom_percent": {"V 3d": 78, "O 2p": 19, "Sr 4d": 1, "the rest": 3}, "shares_of_the_highest_filled_state_percent": {"Cl 3p": 67, "O 2p": 27, "Sr 4d": 3, "V 3d": 1, "the rest": 1}, "shares_of_the_lowest_empty_state_percent": {"V 3d": 78, "O 2p": 17, "Sr 4d": 1, "the rest": 4}}, "structure": {"cell": {"a": 10.11, "b": 5.254, "c": 6.965}, "sites": [["Sr", "4c", 0.1921, 0.25, 0.0967], ["V", "4c", 0.0416, 0.25, 0.5544], ["O", "4c", 0.1409, 0.25, 0.7346], ["O", "8d", 0.0996, 0.5075, 0.4047], ["Cl", "4c", 0.393, 0.25, 0.4321]], "relaxed_in": "r²SCAN", "starting_structure": "a calculated one from the Materials Project"}, "ground_state": {"method": "r²SCAN", "program": "our DFT code", "energy_above_hull_meV_per_atom": 0, "magnetic_order": "none"}, "run_times": {"this_property": ["Our DFT code, r²SCAN single point with density of states, 2 runs (24 atoms, 60 k-points, 528-point k-mesh for the density of states): 35 to 52 s each on 16 vCPUs (AMD EPYC).", "Of these, the runs added for the analysis of the shells (methods run: r²SCAN) used 9.3 vCPU-minutes.", "Of these, the runs added for the analysis of the band edges (methods run: r²SCAN) used 14 vCPU-minutes.", "A calculation may also rest on runs that weren't added for it."]}}